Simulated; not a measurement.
{"formula": "Ni2SiO4", "space_group": "Fd-3m", "property": "surface energy and band edges", "of": {"face": "(1 0 0)", "termination": "half a plane of Ni2O4, with Si at 0.97 Å, Ni2O4 at 1.98 Å, Si at 2.99 Å, Ni2O4 at 3.99 Å, Si at 5.00 Å, Ni2O4 at 6.01 Å and Si at 7.02 Å beneath it as cut"}, "method": {"name": "r²SCAN+U (U = 2.4 eV on Ni) on a slab, with HSE06 for the band edges that are marked so", "program": "dft", "known_error": "Magnets with a gap are untested, and on ten faces of other crystals ionisation energies were on average 0.8 eV too low in r²SCAN and 0.4 eV off in HSE06, and up to 1.7 and 1.1 too low. No slab in those tests had a U."}, "notes": ["The slab was started in the crystal's magnetic order, and no other was tried at the face.", "The band edges are the crystal's own, and leave out the face's states in the gap.", "The moments are sizes, for each element's outermost atoms, however deep those lie. Each is within a sphere whose radius is about 0.4 of its atom's shortest bond, so a change in that bond at the face changes the value by that alone.", "The cut leaves half of one plane on each side, and a face that ends in a whole plane can have very different values.", "The cut breaks 30.8 Ni–O (2.07 Å) bonds per nm², for the two new faces together.", "With a U, the d or f electrons at a face may have several states, and no other was sought.", "The slab is bare and stoichiometric. A learned potential (PET-OMat) chose its cut and starting positions, from which r²SCAN+U relaxed it, with its middle held. A reconstruction may have been missed.", "The remaining notes are on the crystal's structure and ground state.", "The measured crystal that matches it was made under high pressure, and may be only metastable at normal pressure.", "In our tests on oxides of divalent Mn or Ni, the gap in r²SCAN with a U was mostly too narrow, by up to 1.8 eV.", "r²SCAN+U can choose the wrong magnetic order, or give one to a crystal that really has none."], "values": {"surface_energy_J_per_m2": 1.62, "ionisation_energy_eV": 7.42, "electron_affinity_eV": 3.74, "ionisation_energy_hse06_eV": 8.13, "electron_affinity_hse06_eV": 3.2, "gap_at_face_eV": 2.32, "filled_surface_states_above_valence_top_eV": 0.6, "empty_surface_states_below_conduction_bottom_eV": 0.77, "tensile_surface_stress_averaged_over_directions_N_per_m": -0.5, "outer_atoms_move_out_from_slab_middle_A": {"O": 0.07, "Ni": -0.14}, "moment_within_spheres_of_topmost_atoms_μB": {"Ni": 1.53}, "their_moment_within_spheres_in_the_crystal_μB": {"Ni": 1.7}}, "structure": {"origin_choice": 2, "cell": {"a": 8.057}, "sites": [["Ni", "16c", 0, 0, 0], ["Si", "8b", 0.375, 0.375, 0.375], ["O", "32e", 0.2563, 0.2563, 0.2563]], "relaxed_in": "r²SCAN+U (U = 2.4 eV on Ni)", "starting_structure": "a measured one from the Crystallography Open Database", "slab": {"atoms": 84, "thickness_A": 24.2, "surface_cell": {"a": 5.7, "b": 5.7, "gamma": 90.0}}}, "ground_state": {"method": "r²SCAN+U", "program": "dft", "energy_above_hull_meV_per_atom": 0, "magnetic_order": "antiferromagnetic"}, "run_times": {"this_property": ["The learned potential PET-OMat, first guess at the structure, which DFT may not use (28 atoms): 13 s on 4 vCPUs (AMD EPYC).", "The learned potential PET-OMat, screening and relaxations of candidate slabs, 4 runs: from 87 s (at most 96 atoms, 1 face) to 8.1 min (at most 200 atoms, 4 faces) on 16 vCPUs, summing to 16 min.", "r²SCAN+U relaxation in a fixed cell, 6 runs (spin-polarised, cell with vacuum): from 4.1 min (56 atoms, 6 k-points, 6 steps) to 19 min (140 atoms, 6 k-points, 4 steps) on 16 vCPUs (AMD EPYC), summing to 58 min.", "r²SCAN+U single point, 8 runs (spin-polarised, cell with vacuum): from 68 s (56 atoms, 6 k-points) to 17 min (84 atoms, 12 k-points) on 16 vCPUs, summing to 53 min.", "r²SCAN+U single point, 3 runs (28 atoms, spin-polarised): from 2.3 min (48 k-points) to 3.7 min (72 k-points) on 4 vCPUs (AMD EPYC), summing to 9.2 min.", "r²SCAN+U single point (140 atoms, 12 k-points, spin-polarised, cell with vacuum): 28 min on 32 vCPUs (AMD EPYC).", "r²SCAN+U single point with band energies (84 atoms, 16 k-points, bands at 28 k-points, spin-polarised, cell with vacuum): 11 min on 16 vCPUs (AMD EPYC).", "r²SCAN+U single point with band energies (28 atoms, 32 k-points, bands at 1 k-point, spin-polarised): 1.7 min on 4 vCPUs (AMD EPYC).", "r²SCAN+U single point with band energies, 2 runs (12 k-points, bands at 22 k-points, spin-polarised, cell with vacuum): 5.5 min (84 atoms) and 49 min (140 atoms) on 32 vCPUs.", "HSE06 single point, 3 runs (spin-polarised): from 1.7 min (28 atoms, 32 k-points) to 36 min (56 atoms, 6 k-points, cell with vacuum) on 16 vCPUs (AMD EPYC), summing to 62 min.", "HSE06 single point (84 atoms, 6 k-points, spin-polarised, cell with vacuum): 43 min on 32 vCPUs (AMD EPYC).", "Together these used 121 vCPU-hours.", "These runs were for 3 cuts of its faces together."]}}